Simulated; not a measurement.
{"formula": "Ni5Rh2Cu2", "space_group": "C2/m", "property": "electric field gradients and quadrupole couplings", "method": {"name": "r²SCAN", "program": "our DFT code", "known_error": "In our tests on 74 crystals, none a known magnet or with a U, 83 quadrupole couplings lay typically 10% from the measured ones, but small ones can be far off, and in four salts with nearly degenerate d orbitals Fe's Mössbauer splittings were mostly 1.6 to 3 times too large."}, "notes": ["The gradients are for atoms at rest. Vzz is the tensor's principal value of largest size. A coupling is the size of eQVzz/h, for the isotope's tabulated quadrupole moment Q (Stone, IAEA, INDC(NDS)-0833, 2021). A site's number counts its element's sites in the structure's order.", "The gradients are those of the magnetic state, whose order, uneven filling of the orbitals or slight distortion can give a site a gradient or an asymmetry that the structure's symmetry forbids. Where it makes a site's atoms differ, the largest is given. An NQR line leaves out the hyperfine field of that order, which would split it.", "The remaining notes are on the crystal's structure and ground state.", "r²SCAN can give a metal moments that are too large, or that the real one lacks, and can choose the wrong order."], "caution": "Some of these results are doubtful; see the notes after them.", "values": {"sites": {"Ni1": {"Vzz_1e21_V_per_m2": -1.4, "asymmetry": 0.63, "isotope": "61Ni", "quadrupole_coupling_size_MHz": 5.48, "highest_NQR_line_MHz": 2.92}, "Ni2": {"Vzz_1e21_V_per_m2": -1.54, "asymmetry": 0.25, "isotope": "61Ni", "quadrupole_coupling_size_MHz": 6.01, "highest_NQR_line_MHz": 3.04}, "Ni3": {"Vzz_1e21_V_per_m2": -2.3, "asymmetry": 0.15, "isotope": "61Ni", "quadrupole_coupling_size_MHz": 9.01, "highest_NQR_line_MHz": 4.52}, "Rh": {"Vzz_1e21_V_per_m2": -1.85, "asymmetry": 0.46}, "Cu": {"Vzz_1e21_V_per_m2": 0.86, "asymmetry": 0.34, "Vzz_axis": "at 20° to its shortest bond (to Ni)", "isotope": "63Cu", "quadrupole_coupling_size_MHz": 4.55, "highest_NQR_line_MHz": 2.32}}}, "structure": {"cell": {"a": 10.819, "b": 3.565, "c": 5.716, "beta": 108.92}, "sites": [["Ni", "2a", 0, 0, 0], ["Ni", "4i", 0.2216, 0, 0.3295], ["Ni", "4i", 0.3299, 0, 0.0012], ["Rh", "4i", 0.4419, 0, 0.6721], ["Cu", "4i", 0.1156, 0, 0.6746]], "relaxed_in": "r²SCAN", "starting_structure": "a calculated one from the Alexandria database"}, "ground_state": {"method": "r²SCAN", "program": "our DFT code", "energy_above_hull_meV_per_atom": 39, "magnetic_order": "ferromagnetic"}, "notes_on_the_results": {"notes": ["By Löwdin's projections, Cu's d orbitals hold 9.72 electrons, and dxy + dx²−y² − (dxz + dyz)/2 − dz² is 0.00, with z along the axis of Vzz. These counts move charge from anions to cations, so they compare only between sites with like neighbours, and to about 0.03 electron. A positive imbalance makes Vzz more positive, but uneven p orbitals, which aren't counted, often outweigh it.", "The gradient at Ni1, Ni2 and Ni3 is less sure than the known error says. In our repeats of gradients over 0.3 × 10²¹ V/m² that passed our other checks, our DFT code's and VASP's sizes differed by over a quarter at 17 of 48 sites of Ni and 12 of 44 of Ir, against 4% of all others.", "At Ni1, Ni2, Ni3 and Rh, a coarser mesh of k-points may change the gradient by up to a quarter, or by 0.04 × 10²¹ V/m² where it is small.", "The remaining notes are on the crystal's structure and ground state.", "The ground state leaves out spin–orbit coupling, which is strong on Rh, and can change or remove the moments, and with them the order and any gap."]}, "run_times": {"this_property": ["Our DFT code, r²SCAN single point with electric field gradients, 2 runs (9 atoms, spin-polarised): 2.2 min (1,760 k-points) and 4.1 min (4,200 k-points) on 16 vCPUs (AMD EPYC).", "Our DFT code, r²SCAN single point (9 atoms, 972 k-points, spin-polarised): 86 s on 16 vCPUs (AMD EPYC).", "Together these used 2.1 vCPU-hours."]}}